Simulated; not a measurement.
{"formula": "Ba3Pt4Sn4", "space_group": "Immm", "property": "Mössbauer parameters", "of": {"nucleus": "119Sn"}, "method": {"name": "r²SCAN", "program": "dft", "known_error": "In our tests its isomer shifts missed 27 measured ones by 0.12 mm/s on average, and its splittings were typically a quarter off, and too large for tin(II)."}, "notes": ["The parameters are for atoms at rest. Velocities are for the γ ray of 23.87 keV. The splitting has the sign of eQVzz, for the excited level's tabulated quadrupole moment Q of −132 mb (Stone, IAEA, INDC(NDS)-0833, 2021). A site's number counts its element's sites in the structure's order.", "The isomer shift is against CaSnO₃ or SnO₂, from the density at the nucleus by a straight line that is fitted to the measured shifts of 27 sites. How well it ranks similar crystals hasn't been tested.", "Spin–orbit coupling is left out, which can move the gradients at and beside Pt and Sn. In our tests it moved some heavy elements' by next to nothing, and Bi's in Bi₂Se₃ by over half.", "Where the asymmetry is near 1, the signs and Vzz's axis say little."], "structure": {"cell": {"a": 4.677, "b": 4.89, "c": 26.583}, "sites": [["Ba", "2a", 0, 0, 0], ["Ba", "4j", 0.5, 0, 0.1494], ["Pt", "4i", 0, 0, 0.2459], ["Pt", "4j", 0.5, 0, 0.3973], ["Sn", "4i", 0, 0, 0.4464], ["Sn", "4j", 0.5, 0, 0.2966]], "relaxed_in": "r²SCAN", "starting_structure": "a calculated one from the Alexandria database"}, "values": {"sites": {"Sn1": {"isomer_shift_mm_per_s": 1.96, "quadrupole_splitting_mm_per_s": -0.47, "Vzz_1e21_V_per_m2": 5.02, "asymmetry": 0.93, "Vzz_axis": "along c (towards a neighbouring Sn)"}, "Sn2": {"isomer_shift_mm_per_s": 1.75, "quadrupole_splitting_mm_per_s": 0.49, "Vzz_1e21_V_per_m2": -5.22, "asymmetry": 0.96, "Vzz_axis": "along c (towards a neighbouring Pt)"}}, "mean_isomer_shift_mm_per_s": 1.85}, "ground_state": {"method": "r²SCAN", "program": "dft", "energy_above_hull_meV_per_atom": 81, "magnetic_order": "none"}, "notes_on_the_results": {"notes": ["By Löwdin's projections, Sn1's valence shell holds 1.39 s and 2.85 p electrons, of which the p orbital along the axis of Vzz holds 0.87 electrons, and the two across it 0.99 each on average; Sn2's valence shell holds 1.41 s and 2.71 p electrons, of which the p orbital along the axis of Vzz holds 0.94 electrons, and the two across it 0.88 each on average. These counts move charge from anions to cations, so they compare only between sites with like neighbours, and to about 0.03 electron. In our tests an imbalance of under 0.2 electron followed the gradient poorly. In a few test crystals an s electron was worth about +3.6 mm/s of shift, and a p electron −0.4."]}, "run_times": {"this_property": ["r²SCAN single point with electric field gradients (11 atoms, 675 k-points): 13 s on 16 vCPUs (AMD EPYC).", "r²SCAN single point with electric field gradients (11 atoms, 288 k-points): 47 s on 4 vCPUs (Intel Xeon).", "r²SCAN single point (11 atoms, 288 k-points): 55 s on 4 vCPUs (Intel Xeon).", "Together these used 10 vCPU-minutes."]}}